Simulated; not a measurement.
{"subject": "A step of wet etching: the Si–Si bond of SiH–Si under the dimer of a nine-atom cage cut from Si(100) and capped with H, attacked in water by HO₂⁻, as an oxidant, with 3 further water molecules", "context": "The cluster is a free molecule that stands for one site of silicon, with no lattice to hold it. The etchant is met in the SC-1 clean. Clusters and etchants are crossed systematically, so this needn't be a workable etch, and one step's rate isn't a film's etch rate.", "cluster_smiles": "[SiH2]1[SiH]2[SiH2][SiH]3[SiH2][SiH]1[SiH:1]([SiH2]2)[SiH2:2]3", "etchant_smiles": "[O-:3][OH:4]", "numbered_atoms": "1 is the centre, 2 leaves it, and 3 or an atom like it attacks, and parts from 4. Protons on N, O, S and halogens are free to move, so the names are of the starting forms.", "total_charge": -1, "method": {"search": "A learned potential (OrbMol-v2), with a correction for the solvent that we fitted to DFT, searched at random for the complexes, intermediates and saddles, with protons passing directly or by way of the other molecules. It kept only paths on which the named etchant breaks the named bond, though a water may bind the centre too, and which leave the cluster's other bonds whole. So an attack by another of the molecules, on another bond or on a capping group may be faster. Most of that search ran on a quicker network that we taught to copy the potential, which then refined the lowest. All structures are closed shells, so no path by way of radicals, or of the solid's own electrons and holes, was searched.", "structures_and_vibrations": "B3LYP-D4 in PySCF, in a C-PCM continuum of water with SMD's radii (but at least 2 Å for metals), then converged the lowest candidates, followed each saddle downhill to both its ends by relaxations in short steps, and gave the vibrations, by differences of its forces. Its basis is def2-SVP on H to F, and def2-TZVP on heavier atoms without the main groups' f functions, with diffuse functions on N, chalcogens and halogens. Every structure, vibration and energy here is from DFT or beyond. ", "energies": "Final energies are single points by PySCF, in the def2-TZVPD basis with density fitting, in SMD's continuum of water at 25 °C, with SMD18's radii for Br and I and at least 2 Å for each metal. Elements past Kr have def2's scalar-relativistic core potentials, and there is no other relativity, no spin–orbit coupling and no counterpoise correction. The second continuum is C-PCM, with 1.2 times the van der Waals radii (1.32 Å for H, and at least 2.4 Å for metals) and no surface tensions. The values in a vacuum are on the same structures. There most ions with two or more negative charges don't bind their last electrons, which only the basis holds in. CCSD(T) is a composite estimate of its basis limit in a vacuum, with ωB97M-V's solvation energy added: Hartree–Fock in quadruple zeta, MP2's correlation extrapolated from triple and quadruple zeta (both by PySCF), and Psi4's DLPNO-CCSD(T) less its local MP2 in triple zeta, with its normal cut-offs, but for a tight one on pairs and looser ones on triples. The bases are jun-cc-pV(n+d)Z for H, B to F and Al to Cl, cc-pwCVnZ for the d block, and aug-cc-pwCVnZ less its highest diffuse shell for the heavier p block, with core potentials from Cu on. The d block's outer cores and the heavier p block's d shells are correlated, and other cores are frozen. On 14 small reactions of ours, the local approximation was 0.014 eV (0.6% of their mean size) from canonical CCSD(T) on average, and at most 0.04 eV (3%), and bound every complex a little too weakly.", "charges_and_bond_orders": "Charges, Wiberg's bond orders (both in intrinsic atomic orbitals) and frontier levels are ωB97M-V's in SMD. Atoms are numbered by their lines in that point's own structure, and angles are in degrees.", "free_energies": "A free energy adds to each method's energy the zero-point and thermal terms of a rigid rotor and harmonic oscillator, with Grimme's free-rotor entropy for soft modes, at 1 mol/L. Each state is the lowest arrangement that was found for it, with no symmetry number or entropy of conformers, so values are for one bond. Changes of conformer and of hydrogen bonds, the moves of protons away from an intermediate's centre or within the reactants' and products' complexes, and a metal's uptake of water are all taken to be fast.", "barriers_and_rates": "The barrier is the largest rise in free energy along the path, from the separate reactants, their complex, or any intermediate that is reached before that rise's top. B3LYP-D4, with estimated thermal terms, judges which minima off the path are so reached. But where such a minimum seemed deep enough to raise the barrier, and its way in lay within about 30 kJ/mol of that top, ωB97M-V at 25 °C settles it for all methods. Every method's barrier is along the path that is lowest by ωB97M-V, which needn't be its own lowest. Rates are Eyring's, with no tunnelling or recrossing. The continuum is that of pure water at 25 °C at every temperature, which is a rough stand-in for a hot or concentrated bath, and its own entropy is counted in the energy. Bringing molecules together costs a gas's entropy here, so a barrier from the separate reactants probably grows too fast with temperature, by roughly 15 kJ/mol in 100 K, and these rates give no reliable activation energy."}, "known_errors": "These calculations missed their check against measurements, in every method. On 31 measured rates of molecules in water, ωB97M-V's barriers are 13 kJ/mol (17%) off on average, which is over a hundredfold in rate. It orders 49 of 53 clearly different pairs of molecules' rates rightly, but its differences are about as far off as the measured ones are large. Against 19 etch rates of Si, Ge and their compounds, each taken as one site's barrier, it's 27 kJ/mol (30%) off, and orders only 16 of 21 clear pairs rightly, so it doesn't predict selectivities. Its 22 activation energies are 30 kJ/mol (51%) too low on average. No molecule tested an oxidation, fluoride's attack on Si, or any bond of Si or Ge but Si–O, and nothing tested HfO₂, ZrO₂, a low-k film or any III–V compound but AlN. For Si–Si and Si–H bonds, ωB97M-V's barriers are 4 kJ/mol (5%) off on average against five etch rates of silicon, in baths with no oxidant. In our oxidations by peroxides, ωB97M-V is on average 14 kJ/mol (about 12% of the barrier) above CCSD(T) at 100 highest saddles whose O–O is over 1.7 Å, by up to 49, but on average level with it at 292 shorter ones. So a barrier with a long O–O is probably too high, and its choice between two mechanisms with unlike O–O lengths is unreliable. The products' complex is the lowest oxidised form that was found, which may lie further steps beyond the last saddle. In our own tests, three new searches in place of the one, with an earlier and less thorough way of following them up, moved 102 barriers by 4 kJ/mol (6%) on average, 13 of them by over 10, and by at most 26. Converging and vibrating the structures again in a triple-zeta basis on every atom moved 21 smaller cases' barriers by 1.2 kJ/mol (1.4%) on average, and by at most 4. The forces leave out the grid's response. Adding it, on a finer grid, moved 34 structures' free energies by 0.3 kJ/mol on average (0.4% of a typical barrier), and by at most 3.", "separate_reactants": {"about": "The zero of every level is the cluster alone at 1 mol/L, and the etchant together with its waters at 1 mol/L, each in the continuum. The etchant's waters are arranged as in a further search, for forms with fewer hydrogen bonds, whose softer vibrations lower the free energy. ", "cluster": {"centre": "Si8", "centre's_charge": 0.04, "centre's_neighbours": [{"atoms": "Si8–Si7", "group": "SiH₂(Si), which leaves", "length_ang": 2.353, "bond_order": 0.99, "charge": 0.24}, {"atoms": "Si8–Si4", "group": "SiH(Si)(Si)", "length_ang": 2.376, "bond_order": 0.98, "charge": 0.05, "angle_from_the_leaving_atom": 105}, {"atoms": "Si8–Si9", "group": "SiH₂(Si)", "length_ang": 2.353, "bond_order": 0.99, "charge": 0.24, "angle_from_the_leaving_atom": 105}, {"atoms": "Si8–H21", "group": "H", "length_ang": 1.489, "bond_order": 0.96, "charge": -0.08, "angle_from_the_leaving_atom": 114}], "highest_filled_eV": -8.945, "lowest_empty_eV": 0.28}, "etchant_with_its_waters": {"molecules": "HO₂⁻ + 3 H₂O", "highest_filled_eV": -8.871, "imaginary_modes_counted_as_real_per_cm": ["54i"]}}, "mechanism": "oxidation in several steps", "lowest_path_found": [{"point": "the reactants' complex", "molecules": "Si₉H₁₄ + HO₂⁻ + 3 H₂O", "free_energy_at_25_C_kJ_per_mol": {"ωB97M-V": 28.8, "PBE0-D3(BJ)": 30.2, "r²SCAN-D4": 28.6, "LC-ωPBE-D3(BJ)": 29.8, "ωB97M-V in C-PCM": 38.4}, "energy_without_thermal_terms_by_ωB97M-V_kJ_per_mol": -26.6, "centre": "Si7", "centre's_charge": 0.04, "centre's_neighbours": [{"atoms": "Si7–Si9", "group": "SiH₂(Si), which leaves", "length_ang": 2.352, "bond_order": 0.99, "charge": 0.24}, {"atoms": "Si7–Si6", "group": "SiH(Si)(Si)", "length_ang": 2.375, "bond_order": 0.98, "charge": 0.05, "angle_from_the_leaving_atom": 105}, {"atoms": "Si7–Si8", "group": "SiH₂(Si)", "length_ang": 2.353, "bond_order": 0.99, "charge": 0.24, "angle_from_the_leaving_atom": 105}, {"atoms": "Si7–H24", "group": "H", "length_ang": 1.489, "bond_order": 0.96, "charge": -0.08, "angle_from_the_leaving_atom": 114}], "imaginary_modes_counted_as_real_per_cm": ["33i", "14i"]}, {"point": "saddle 1", "what": "Between the two ends of its descents, Si9–O10 forms.", "unstable_mode_per_cm": "27i", "that_mode_mostly_changes": ["Si9–O10"], "free_energy_at_25_C_kJ_per_mol": {"ωB97M-V": 42.6, "PBE0-D3(BJ)": 45.7, "r²SCAN-D4": 40.3, "LC-ωPBE-D3(BJ)": 49.2, "ωB97M-V in C-PCM": 39.3}, "energy_without_thermal_terms_by_ωB97M-V_kJ_per_mol": -22.2, "centre": "Si7", "centre's_charge": 0.05, "centre's_neighbours": [{"atoms": "Si7–Si9", "group": "SiH₂(Si), which leaves", "length_ang": 2.345, "bond_order": 0.98, "charge": 0.32}, {"atoms": "Si7–Si6", "group": "SiH(Si)(Si)", "length_ang": 2.375, "bond_order": 0.97, "charge": 0.04, "angle_from_the_leaving_atom": 107}, {"atoms": "Si7–Si8", "group": "SiH₂(Si)", "length_ang": 2.351, "bond_order": 0.99, "charge": 0.24, "angle_from_the_leaving_atom": 103}, {"atoms": "Si7–H24", "group": "H", "length_ang": 1.485, "bond_order": 0.96, "charge": -0.08, "angle_from_the_leaving_atom": 115}], "other_changing_bonds": [{"atoms": "Si9–O10", "length_ang": 2.633, "bond_order": 0.08}]}, {"point": "intermediate 1", "what": "an intermediate with the bond whole", "molecules": "Si₉H₁₅O₂⁻ + 3 H₂O", "free_energy_at_25_C_kJ_per_mol": {"ωB97M-V": 21.3, "PBE0-D3(BJ)": 24.1, "r²SCAN-D4": 17.7, "LC-ωPBE-D3(BJ)": 39.1, "ωB97M-V in C-PCM": 14.2}, "energy_without_thermal_terms_by_ωB97M-V_kJ_per_mol": -54.0, "centre": "Si7", "centre's_charge": -0.01, "centre's_neighbours": [{"atoms": "Si7–Si9", "group": "SiH₂(O)(Si), which leaves", "length_ang": 2.371, "bond_order": 0.9, "charge": 0.58}, {"atoms": "Si7–Si6", "group": "SiH(Si)(Si)", "length_ang": 2.369, "bond_order": 0.97, "charge": 0.04, "angle_from_the_leaving_atom": 111}, {"atoms": "Si7–Si8", "group": "SiH₂(Si)", "length_ang": 2.36, "bond_order": 0.99, "charge": 0.23, "angle_from_the_leaving_atom": 105}, {"atoms": "Si7–H24", "group": "H", "length_ang": 1.495, "bond_order": 0.94, "charge": -0.1, "angle_from_the_leaving_atom": 117}]}, {"point": "saddle 2", "what": "Between the two ends of its descents, Si7–O10 forms, Si7–Si9 breaks and O10–O11 breaks.", "unstable_mode_per_cm": "484i", "that_mode_mostly_changes": ["O10–O11", "Si7–O10"], "free_energy_at_25_C_kJ_per_mol": {"ωB97M-V": 58.8, "PBE0-D3(BJ)": 50.4, "r²SCAN-D4": 19.7, "LC-ωPBE-D3(BJ)": 90.6, "ωB97M-V in C-PCM": 53.5}, "energy_without_thermal_terms_by_ωB97M-V_kJ_per_mol": -10.2, "centre": "Si7", "centre's_charge": 0.01, "centre's_neighbours": [{"atoms": "Si7–Si9", "group": "SiH₂(O)(Si), which leaves", "length_ang": 2.481, "bond_order": 0.68, "charge": 0.61}, {"atoms": "Si7–Si6", "group": "SiH(Si)(Si)", "length_ang": 2.37, "bond_order": 0.96, "charge": 0.03, "angle_from_the_leaving_atom": 108}, {"atoms": "Si7–Si8", "group": "SiH₂(Si)", "length_ang": 2.362, "bond_order": 0.98, "charge": 0.23, "angle_from_the_leaving_atom": 103}, {"atoms": "Si7–O10", "group": "O(O)(Si)", "length_ang": 2.514, "bond_order": 0.18, "charge": -0.58, "hydrogen_bonds_accepted": 1, "angle_from_the_leaving_atom": 42}, {"atoms": "Si7–H24", "group": "H", "length_ang": 1.492, "bond_order": 0.94, "charge": -0.1, "angle_from_the_leaving_atom": 124}], "other_changing_bonds": [{"atoms": "O10–O11", "length_ang": 1.654, "bond_order": 0.78}]}, {"point": "the products' complex", "molecules": "Si₉H₁₅O₂⁻ + 3 H₂O", "free_energy_at_25_C_kJ_per_mol": {"ωB97M-V": -468.1, "PBE0-D3(BJ)": -448.9, "r²SCAN-D4": -466.0, "LC-ωPBE-D3(BJ)": -454.7, "ωB97M-V in C-PCM": -473.6}, "energy_without_thermal_terms_by_ωB97M-V_kJ_per_mol": -539.1, "centre": "Si7", "centre's_charge": 0.75, "centre's_neighbours": [{"atoms": "Si7–Si9", "group": "SiH₂(O)(Si), which leaves", "length_ang": 4.538, "bond_order": 0, "charge": 0.89}, {"atoms": "Si7–Si6", "group": "SiH(Si)(Si)", "length_ang": 2.374, "bond_order": 0.91, "charge": -0.03}, {"atoms": "Si7–Si8", "group": "SiH₂(Si)", "length_ang": 2.381, "bond_order": 0.92, "charge": 0.15}, {"atoms": "Si7–O14", "group": "O", "length_ang": 1.621, "bond_order": 0.88, "charge": -1.0, "hydrogen_bonds_accepted": 3}, {"atoms": "Si7–H24", "group": "H", "length_ang": 1.499, "bond_order": 0.89, "charge": -0.17}]}], "barrier": {"at_25_C_kJ_per_mol": {"ωB97M-V": 58.8, "PBE0-D3(BJ)": 50.4, "r²SCAN-D4": 40.3, "LC-ωPBE-D3(BJ)": 90.6, "ωB97M-V in C-PCM": 53.5}, "range_over_the_methods_kJ_per_mol": 50.3, "that_range_as_percent_of_ωB97M-V's_barrier": 86, "by_ωB97M-V_it_runs": "from the separate reactants to saddle 2", "its_parts_by_ωB97M-V_kJ_per_mol": {"energy_in_a_vacuum": -96.0, "the_continuum": 85.8, "zero_point_energy": 8.6, "thermal_enthalpy": -1.5, "minus_T_times_entropy": 61.9}, "the_same_rise_by_the_structures'_B3LYP-D4_kJ_per_mol": 64.5}, "rates": [{"celsius": 25, "barrier_by_ωB97M-V_kJ_per_mol": 58.8, "log10_of_the_rate_per_second_with_1_mol_per_L_of_etchant": {"ωB97M-V": 2.5, "PBE0-D3(BJ)": 4.0, "r²SCAN-D4": 5.7, "LC-ωPBE-D3(BJ)": -3.1, "ωB97M-V in C-PCM": 3.4}, "log10_of_the_dilute_rate_constant_from_the_separate_reactants_by_ωB97M-V_L_per_mol_s": 2.5}, {"celsius": 80, "barrier_by_ωB97M-V_kJ_per_mol": 70.0, "log10_of_the_rate_per_second_with_1_mol_per_L_of_etchant": {"ωB97M-V": 2.5, "PBE0-D3(BJ)": 3.8, "r²SCAN-D4": 5.3, "LC-ωPBE-D3(BJ)": -2.2, "ωB97M-V in C-PCM": 3.3}}], "another_path": {"mechanism": "oxidation in several steps", "points": ["the reactants' complex", {"point": "saddle 3", "what": "Between the two ends of its descents, Si7–O10 forms.", "unstable_mode_per_cm": "84i", "that_mode_mostly_changes": ["Si7–O10"], "free_energy_at_25_C_kJ_per_mol": {"ωB97M-V": 43.2, "PBE0-D3(BJ)": 48.3, "r²SCAN-D4": 42.5, "LC-ωPBE-D3(BJ)": 53.3, "ωB97M-V in C-PCM": 40.0}, "energy_without_thermal_terms_by_ωB97M-V_kJ_per_mol": -29.3, "centre": "Si7", "centre's_charge": 0.2, "centre's_neighbours": [{"atoms": "Si7–Si9", "group": "SiH₂(Si), which leaves", "length_ang": 2.345, "bond_order": 0.98, "charge": 0.23}, {"atoms": "Si7–Si6", "group": "SiH(Si)(Si)", "length_ang": 2.374, "bond_order": 0.95, "charge": 0.04, "angle_from_the_leaving_atom": 108}, {"atoms": "Si7–Si8", "group": "SiH₂(Si)", "length_ang": 2.413, "bond_order": 0.89, "charge": 0.14, "angle_from_the_leaving_atom": 97}, {"atoms": "Si7–O10", "group": "O(O)", "length_ang": 2.346, "bond_order": 0.15, "charge": -0.55, "hydrogen_bonds_accepted": 2, "angle_from_the_leaving_atom": 85}, {"atoms": "Si7–H24", "group": "H", "length_ang": 1.484, "bond_order": 0.93, "charge": -0.1, "angle_from_the_leaving_atom": 121}]}, {"point": "intermediate 2", "what": "an adduct", "molecules": "Si₉H₁₅O₂⁻ + 3 H₂O", "free_energy_at_25_C_kJ_per_mol": {"ωB97M-V": 28.5, "PBE0-D3(BJ)": 32.2, "r²SCAN-D4": 25.9, "LC-ωPBE-D3(BJ)": 45.2, "ωB97M-V in C-PCM": 21.2}, "energy_without_thermal_terms_by_ωB97M-V_kJ_per_mol": -44.3, "centre": "Si7", "centre's_charge": 0.41, "centre's_neighbours": [{"atoms": "Si7–Si9", "group": "SiH₂(Si), which leaves", "length_ang": 2.371, "bond_order": 0.91, "charge": 0.18}, {"atoms": "Si7–Si6", "group": "SiH(Si)(Si)", "length_ang": 2.381, "bond_order": 0.93, "charge": -0.0, "angle_from_the_leaving_atom": 109}, {"atoms": "Si7–Si8", "group": "SiH₂(Si)", "length_ang": 2.526, "bond_order": 0.73, "charge": 0.03, "angle_from_the_leaving_atom": 90}, {"atoms": "Si7–O11", "group": "O(O)", "length_ang": 1.88, "bond_order": 0.38, "charge": -0.57, "hydrogen_bonds_accepted": 1, "angle_from_the_leaving_atom": 86}, {"atoms": "Si7–H24", "group": "H", "length_ang": 1.497, "bond_order": 0.89, "charge": -0.15, "angle_from_the_leaving_atom": 130}]}, {"point": "saddle 4", "what": "Between the two ends of its descents, Si9–O10 forms, Si7–Si9 breaks and O10–O11 breaks.", "unstable_mode_per_cm": "325i", "that_mode_mostly_changes": ["O10–O11", "Si9–O10"], "free_energy_at_25_C_kJ_per_mol": {"ωB97M-V": 59.5, "PBE0-D3(BJ)": 54.9, "r²SCAN-D4": 32.1, "LC-ωPBE-D3(BJ)": 85.8, "ωB97M-V in C-PCM": 54.8}, "energy_without_thermal_terms_by_ωB97M-V_kJ_per_mol": -12.5, "centre": "Si7", "centre's_charge": 0.45, "centre's_neighbours": [{"atoms": "Si7–Si9", "group": "SiH₂(Si), which leaves", "length_ang": 2.509, "bond_order": 0.66, "charge": 0.12}, {"atoms": "Si7–Si6", "group": "SiH(Si)(Si)", "length_ang": 2.385, "bond_order": 0.93, "charge": -0.01, "angle_from_the_leaving_atom": 101}, {"atoms": "Si7–Si8", "group": "SiH₂(Si)", "length_ang": 2.426, "bond_order": 0.86, "charge": 0.14, "angle_from_the_leaving_atom": 90}, {"atoms": "Si7–O10", "group": "O(O)", "length_ang": 1.791, "bond_order": 0.52, "charge": -0.55, "hydrogen_bonds_accepted": 1, "angle_from_the_leaving_atom": 73}, {"atoms": "Si7–H24", "group": "H", "length_ang": 1.518, "bond_order": 0.8, "charge": -0.21, "angle_from_the_leaving_atom": 156}], "other_changing_bonds": [{"atoms": "Si9–O10", "length_ang": 2.615, "bond_order": 0.14}, {"atoms": "O10–O11", "length_ang": 1.577, "bond_order": 0.85}]}, "the products' complex"], "barrier_at_25_C_kJ_per_mol": {"ωB97M-V": 59.5, "PBE0-D3(BJ)": 54.9, "r²SCAN-D4": 42.5, "LC-ωPBE-D3(BJ)": 85.8, "ωB97M-V in C-PCM": 54.8}}, "net_reaction": {"about": "That bond's reaction with the neutral reagent, between separate molecules in the continuum with no explicit water, each at 1 mol/L but for water, which is pure. The path's own products may differ from these, as by taking up water. Against eight measured equilibria, ωB97M-V's net reactions are 28 kJ/mol (109%) too favourable for the four in which HF replaces a borate's OH, and 6 (47%) off on average for the rest.", "smiles": "OO + [SiH2]1[SiH]2[SiH2][SiH]3[SiH2][SiH]1[SiH2][SiH]3[SiH2]2 >> O + O1[SiH2][SiH]2[SiH2][SiH]3[SiH2][SiH]1[SiH]([SiH2]2)[SiH2]3", "free_energy_at_25_C_kJ_per_mol": {"ωB97M-V": -472.0, "PBE0-D3(BJ)": -446.9, "r²SCAN-D4": -461.6, "LC-ωPBE-D3(BJ)": -462.8, "CCSD(T)": -476.9, "ωB97M-V in C-PCM": -473.8}, "energy_without_thermal_terms_by_ωB97M-V_kJ_per_mol": -488.5}, "other_saddles_or_held_points": {"about": "These are the structures' own B3LYP-D4 energies, with no thermal terms, above the reactants' complex. None is on the paths above.", "list": [{"between": ["intermediate 1", "an intermediate with the bond broken and nothing in its place"], "is_a_saddle": true, "energy_kJ_per_mol": 24.3, "changing_bonds_ang": ["Si–Si 3.40"]}, {"between": ["the products' complex", "an intermediate with the bond broken and nothing in its place"], "is_a_saddle": true, "energy_kJ_per_mol": 28.3, "changing_bonds_ang": ["Si–O 2.65", "O–O 1.59"]}]}, "starts_in_the_search": 8445, "doubts": ["Some of these results are doubtful; see the notes after them."], "series": ["A bond under the dimer of a nine-atom cage cut from Si(100) and capped with H, in which what changes is the centre's groups", "Si–Si bonds of a centre with H in cages cut from silicon, in which what changes is the site", "SiH–Si under the dimer of a nine-atom cage cut from Si(100) and capped with H with each etchant"], "structures_ang": {"the separate cluster": ["Si 0.179 0.973 -2.211", "Si -1.474 -0.580 -1.582", "Si -2.588 0.202 0.332", "Si -0.836 0.200 1.903", "Si 0.384 2.157 1.434", "Si 1.636 1.467 -0.430", "Si 2.528 -0.532 0.420", "Si 0.584 -1.581 1.232", "Si -0.446 -2.489 -0.679", "H 0.963 0.425 -3.353", "H -0.476 2.228 -2.677", "H -2.379 -0.870 -2.729", "H -3.673 -0.747 0.709", "H -3.185 1.555 0.165", "H -1.294 0.101 3.315", "H 1.299 2.521 2.551", "H -0.507 3.316 1.160", "H 2.668 2.452 -0.860", "H 3.221 -1.360 -0.605", "H 3.495 -0.233 1.513", "H 0.843 -2.577 2.307", "H 0.540 -3.127 -1.593", "H -1.480 -3.500 -0.323"], "the reactants' complex": ["Si -0.814 1.800 -0.109", "Si -0.536 -0.059 1.296", "Si 0.498 -1.836 0.151", "Si -0.616 -2.330 -1.862", "Si -0.835 -0.363 -3.126", "Si -2.253 0.909 -1.744", "Si -3.583 -0.684 -0.590", "Si -2.794 -0.619 1.626", "Si -2.880 -2.769 -1.420", "O 3.127 1.231 1.139", "O 4.505 1.714 1.277", "O 1.736 3.219 2.146", "O 3.126 -0.796 2.822", "O 3.070 0.978 -1.495", "H -1.458 2.909 0.647", "H 0.444 2.308 -0.716", "H 0.184 0.238 2.565", "H 1.917 -1.515 -0.145", "H 0.479 -3.042 1.027", "H 0.078 -3.433 -2.585", "H 0.460 0.332 -3.365", "H -1.456 -0.665 -4.446", "H -3.046 1.932 -2.479", "H -5.047 -0.448 -0.716", "H -2.991 -1.920 2.322", "H -3.473 0.443 2.420", "H -3.094 -3.864 -0.436", "H -3.585 -3.129 -2.682", "H 4.560 1.950 2.218", "H 1.510 3.805 1.409", "H 2.246 2.457 1.723", "H 2.249 -0.812 3.231", "H 3.087 -0.030 2.165", "H 3.040 1.068 -0.493", "H 2.145 1.023 -1.778"], "saddle 1": ["Si -2.304 3.166 0.874", "Si -1.800 1.600 2.548", "Si -3.129 -0.311 2.203", "Si -2.835 -1.205 0.045", "Si -3.321 0.480 -1.510", "Si -1.591 2.002 -1.041", "Si 0.221 0.652 -0.311", "Si 0.432 1.132 1.980", "Si -0.519 -1.573 -0.327", "O 2.101 -1.764 -0.515", "O 2.464 -3.126 -0.128", "O 3.870 -0.216 0.583", "O 2.692 -1.432 -3.016", "O 4.533 0.484 -2.066", "H -1.523 4.417 1.087", "H -3.747 3.530 0.812", "H -1.975 2.123 3.933", "H -2.767 -1.341 3.220", "H -4.556 0.052 2.441", "H -3.719 -2.400 -0.104", "H -4.666 1.104 -1.366", "H -3.214 -0.051 -2.899", "H -1.249 2.898 -2.181", "H 1.459 0.902 -1.092", "H 1.278 2.332 2.238", "H 1.008 -0.010 2.740", "H -0.062 -2.423 0.805", "H -0.415 -2.291 -1.622", "H 1.737 -3.370 0.472", "H 4.535 -0.786 0.995", "H 3.169 -0.852 0.200", "H 2.445 -1.631 -2.047", "H 3.126 -2.235 -3.341", "H 4.391 0.308 -1.109", "H 3.934 -0.164 -2.501"], "intermediate 1": ["Si 1.326 -3.959 -0.027", "Si 2.416 -2.098 -0.952", "Si 1.268 -1.405 -2.881", "Si -0.942 -0.823 -2.312", "Si -1.878 -2.858 -1.626", "Si -0.793 -3.059 0.448", "Si -0.378 -0.820 1.104", "Si 1.919 -0.485 0.676", "Si -1.492 0.708 -0.327", "O -1.929 1.675 1.189", "O -2.673 2.892 0.864", "O 1.523 3.597 1.313", "O -0.728 4.693 0.197", "O -0.172 2.425 3.077", "H 2.032 -4.418 1.204", "H 1.252 -5.121 -0.958", "H 3.876 -2.310 -1.176", "H 1.386 -2.471 -3.923", "H 2.006 -0.224 -3.427", "H -1.583 -0.426 -3.616", "H -1.671 -4.083 -2.454", "H -3.352 -2.734 -1.412", "H -1.526 -3.835 1.490", "H -0.617 -0.660 2.571", "H 2.735 -0.685 1.908", "H 2.198 0.896 0.187", "H -0.758 1.850 -0.946", "H -2.921 0.570 -0.744", "H -1.954 3.542 0.634", "H -0.836 2.098 2.409", "H 1.005 3.105 2.002", "H -0.860 5.539 0.652", "H 0.125 4.340 0.558", "H 1.881 2.906 0.734", "H 0.112 1.636 3.562"], "saddle 2": ["Si 0.650 1.218 -3.778", "Si 0.303 -1.103 -3.766", "Si 1.936 -2.112 -2.417", "Si 1.798 -1.248 -0.235", "Si 2.303 1.030 -0.411", "Si 0.354 1.745 -1.505", "Si -1.331 0.265 -0.741", "Si -1.677 -1.250 -2.519", "Si -0.325 -1.173 1.012", "O -1.865 -0.500 1.594", "O -2.378 -0.988 3.089", "O -1.752 2.112 2.451", "O -0.497 -0.233 5.019", "O 0.707 1.950 3.636", "H 1.995 1.605 -4.291", "H -0.369 1.888 -4.635", "H 0.228 -1.710 -5.126", "H 3.287 -1.912 -3.021", "H 1.688 -3.584 -2.410", "H 2.845 -1.947 0.582", "H 3.539 1.412 -1.152", "H 2.389 1.650 0.945", "H 0.005 3.178 -1.285", "H -2.590 1.049 -0.567", "H -1.923 -2.637 -2.033", "H -2.861 -0.850 -3.333", "H -0.698 -2.619 0.953", "H 0.451 -0.892 2.262", "H -2.574 -1.920 2.889", "H -1.867 2.704 1.693", "H -1.835 1.197 2.086", "H -0.007 0.492 4.575", "H -1.126 -0.552 4.333", "H -0.139 2.088 3.142", "H 1.336 1.646 2.964"], "the products' complex": ["Si -3.261 -1.543 -1.336", "Si -1.949 -2.700 0.234", "Si 0.054 -3.308 -0.827", "Si 1.212 -1.504 -1.799", "Si -0.234 0.056 -2.799", "Si -2.117 0.506 -1.474", "Si -1.452 1.023 0.745", "Si -1.638 -1.058 1.886", "Si 2.696 -0.518 -0.262", "O 2.969 1.543 3.238", "O 1.959 0.027 1.108", "O 0.757 3.241 2.840", "O 1.124 3.345 -0.902", "O 0.038 1.653 0.841", "H -3.348 -2.245 -2.648", "H -4.649 -1.363 -0.824", "H -2.611 -3.933 0.750", "H -0.273 -4.292 -1.900", "H 0.957 -3.999 0.137", "H 2.080 -2.069 -2.879", "H 0.537 1.302 -3.083", "H -0.675 -0.483 -4.118", "H -2.935 1.565 -2.137", "H -2.491 1.937 1.321", "H -0.465 -1.349 2.757", "H -2.850 -1.068 2.758", "H 3.436 0.579 -0.953", "H 3.695 -1.535 0.161", "H 2.254 2.216 3.187", "H 0.985 4.095 2.444", "H 2.738 0.930 2.507", "H 0.690 2.692 -0.283", "H 1.146 2.895 -1.759", "H 0.446 2.674 2.074", "H 1.173 0.689 0.997"], "saddle 3": ["Si 3.224 -0.598 -0.221", "Si 3.250 1.667 -0.835", "Si 2.056 1.967 -2.836", "Si -0.133 1.133 -2.635", "Si 0.053 -1.118 -2.007", "Si 0.930 -0.938 0.171", "Si 0.000 1.082 1.003", "Si 1.956 2.493 0.938", "Si -1.161 2.106 -0.758", "O -1.855 -0.351 1.125", "O -3.014 0.361 1.656", "O -2.052 -4.068 2.167", "O -3.085 -2.459 0.121", "O -1.200 -1.670 3.348", "H 4.041 -0.783 1.013", "H 3.754 -1.529 -1.256", "H 4.628 2.223 -0.976", "H 2.010 3.421 -3.169", "H 2.742 1.281 -3.969", "H -0.882 1.342 -3.908", "H -1.272 -1.795 -2.054", "H 0.969 -1.872 -2.910", "H 0.651 -2.147 0.992", "H -0.422 1.280 2.412", "H 2.795 2.389 2.174", "H 1.671 3.951 0.764", "H -1.002 3.588 -0.775", "H -2.628 1.829 -0.781", "H -3.294 0.907 0.901", "H -1.721 -3.306 2.694", "H -2.445 -3.624 1.381", "H -2.739 -2.627 -0.767", "H -2.585 -1.646 0.444", "H -1.434 -1.148 2.522", "H -1.805 -1.343 4.031"], "intermediate 2": ["Si 0.071 3.230 -1.390", "Si -1.657 2.302 -2.674", "Si -3.339 1.569 -1.213", "Si -2.458 -0.023 0.272", "Si -0.684 0.973 1.441", "Si 0.888 1.331 -0.272", "Si 0.688 -0.699 -1.501", "Si -0.447 0.443 -3.448", "Si -1.368 -1.733 -0.930", "O 2.896 -1.556 0.000", "O 1.448 -1.720 -0.118", "O 0.811 -3.210 2.024", "O 3.267 -0.255 2.360", "O 1.727 -1.709 4.081", "H -0.348 4.291 -0.429", "H 1.098 3.837 -2.287", "H -2.230 3.272 -3.658", "H -3.932 2.705 -0.447", "H -4.454 0.952 -1.989", "H -3.537 -0.540 1.166", "H -1.097 2.226 2.139", "H -0.168 0.040 2.482", "H 2.237 1.583 0.318", "H 1.762 -1.160 -2.435", "H 0.572 1.042 -4.382", "H -1.320 -0.372 -4.361", "H -1.330 -2.952 -0.066", "H -2.159 -2.104 -2.138", "H 0.993 -2.663 1.210", "H 1.351 -2.306 3.382", "H -0.145 -3.366 2.013", "H 2.891 0.637 2.309", "H 2.993 -1.052 0.852", "H 2.259 -2.285 4.649", "H 2.721 -0.728 3.039"], "saddle 4": ["Si 3.080 0.691 -0.661", "Si 2.549 2.381 0.874", "Si 1.006 3.843 -0.117", "Si -0.905 2.648 -0.766", "Si -0.244 0.980 -2.276", "Si 1.017 -0.418 -0.873", "Si -0.021 -0.464 1.273", "Si 1.392 1.103 2.471", "Si -1.765 1.316 0.982", "O -1.619 -1.270 1.346", "O -1.655 -2.826 1.596", "O -1.370 -3.599 -2.262", "O 0.112 -4.242 0.049", "O -3.018 -1.701 -1.019", "H 4.127 -0.200 -0.081", "H 3.607 1.198 -1.961", "H 3.737 3.137 1.370", "H 0.628 4.906 0.860", "H 1.607 4.532 -1.296", "H -1.910 3.588 -1.347", "H -1.448 0.283 -2.816", "H 0.532 1.491 -3.442", "H 1.202 -1.770 -1.475", "H 0.641 -1.667 1.921", "H 0.684 2.004 3.431", "H 2.409 0.368 3.288", "H -3.177 1.031 0.577", "H -1.883 2.126 2.233", "H -1.490 -2.856 2.554", "H -0.796 -3.865 -1.511", "H -1.962 -2.918 -1.870", "H -0.454 -3.705 0.656", "H 0.963 -3.778 0.032", "H -3.041 -0.887 -1.544", "H -2.536 -1.459 -0.195"]}, "notes_on_the_results": {"doubts": ["For saddle 1: the surface is so flat that the vibrations don't confirm it as a saddle."]}, "run_times": ["search by a learned potential (OrbMol-v2) plus a model of solvation (35 atoms): 981 s on 32 vCPUs (AMD EPYC).", "convergence of saddles, with the descents to their ends, by B3LYP-D4 in C-PCM water, in PySCF, 6 runs (35 atoms): 1,384 to 3,229 s each on 16 vCPUs (AMD EPYC, Intel Xeon).", "relaxation of the lowest candidates by B3LYP-D4 in C-PCM water, in PySCF, 6 runs (23 to 35 atoms): 46 to 1,376 s each on 16 vCPUs (AMD EPYC, Intel Xeon).", "vibrations by B3LYP-D4 in C-PCM water, in PySCF, 18 runs (23 to 35 atoms): 396 to 1,202 s each on 32 vCPUs (AMD EPYC, Intel Xeon).", "def2-TZVPD single points in PySCF, in four functionals in SMD water, and in ωB97M-V also in C-PCM and a vacuum, 10 runs (35 atoms): 1,309 to 1,813 s each on 8 vCPUs (AMD EPYC, Intel Xeon).", "search by a learned potential (OrbMol-v2) plus a model of solvation, 3 runs (12 to 24 atoms): 33 to 329 s each on 16 vCPUs (AMD EPYC).", "relaxation of the lowest candidates by B3LYP-D4 in C-PCM water, in PySCF, 3 runs (3 to 12 atoms): 17 to 139 s each on 4 vCPUs (AMD EPYC).", "vibrations by B3LYP-D4 in C-PCM water, in PySCF, 3 runs (3 to 12 atoms): 7 to 170 s each on 4 vCPUs (AMD EPYC).", "search by a learned potential (OrbMol-v2) plus a model of solvation, 2 runs (3 to 4 atoms): 10 to 60 s each on 4 vCPUs (AMD EPYC).", "def2-TZVPD single points in PySCF, in four functionals in SMD water, and in ωB97M-V also in C-PCM and a vacuum, 5 runs (3 to 24 atoms): 18 to 607 s each on 4 vCPUs (AMD EPYC, Intel Xeon)."]}